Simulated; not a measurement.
{"formula": "ZrW2O8", "space_group": "P2_13", "property": "the elastic constants, and the bulk, shear and Young's moduli, in a hybrid", "method": {"name": "small strains in a hybrid, starting from the crystal as relaxed in r²SCAN0", "program": "dft", "run_in": "r²SCAN0", "as_run": ["The DFT code strained the relaxed crystal in r²SCAN0. Its stresses are corrected for a coarse k-mesh by runs of r²SCAN."], "in_general": "The crystal is strained slightly along each independent direction, in the hybrid that relaxed it and its own magnetic order. Each cell's atoms are relaxed on a coarse k-mesh, and r²SCAN's change of stress on a fine one corrects for that, except in a magnetic or correlated insulator, or where a strain nearly closes r²SCAN's gap. The moduli are Hill's means at 0 K. The DFT code relaxes the crystal and each strained cell's atoms, and gives the stresses. Our own scripts combine them and fit the constants."}, "notes": ["The DFT code strained the relaxed crystal in r²SCAN0. Its stresses are corrected for a coarse k-mesh by runs of r²SCAN."], "values": {"bulk_modulus_in_GPa": 106, "shear_modulus_in_GPa": 35, "Young's_modulus_in_GPa": 94}, "structure": {"cell": {"a": 9.158}, "sites": [["Zr", "4a", 0.2515, 0.2515, 0.2515], ["W", "4a", 0.5919, 0.5919, 0.5919], ["W", "4a", 0.8496, 0.8496, 0.8496], ["O", "4a", 0.485, 0.485, 0.485], ["O", "4a", 0.7411, 0.7411, 0.7411], ["O", "12b", 0.0355, 0.8063, 0.8166], ["O", "12b", 0.0437, 0.3037, 0.1886]], "relaxed_in": "r²SCAN0", "starting_structure": "a measured one from the Crystallography Open Database"}, "notes_on_the_results": {"notes": ["Elastic constants in GPa (atoms relaxed under strains of about 1%): C₁₁ = 166, C₁₂ = 76.6, C₄₄ = 29.6.", "A polycrystal, by Hill's mean: bulk modulus 106 GPa, shear modulus 34.9 GPa, Young's modulus 94.4 GPa, Poisson's ratio 0.35.", "Held at r²SCAN0's lattice and not its own, and with its atoms relaxed, r²SCAN gives a bulk modulus of 102 GPa and a shear modulus of 29.6 GPa."]}, "run_times": {"this_calculation": ["r²SCAN relaxation in a fixed cell for the elastic constants, 3 runs (44 atoms, 32 k-points): from 28 s (6 steps) to 3.4 min (8 steps) on 16 vCPUs, summing to 5.3 min.", "r²SCAN0 relaxation in a fixed cell for the elastic constants, 2 runs (44 atoms, 4 k-points): 31 s (5 steps) and 72 s (7 steps) on 16 vCPUs.", "r²SCAN single point for the elastic constants, 2 runs (44 atoms, 4 k-points): 21 to 22 s each on 4 vCPUs (Intel Xeon).", "r²SCAN single point for the elastic constants, 2 runs (44 atoms, 32 k-points): 30 to 32 s each on 16 vCPUs (Intel Xeon).", "Together these used 2.2 vCPU-hours."]}}